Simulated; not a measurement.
{"formula": "Cr(Se2O5)(HSeO3)", "space_group": "P2_1/c", "property": "orbital make-up of the electronic states", "method": {"name": "r²SCAN+U (U = 1 eV on Cr), with Löwdin's projections of the states", "program": "our DFT code", "known_error": "In our tests on eleven compounds of Cr to Ni, VASP's U, which acts on other orbitals than our DFT code's, gave the d states 1 to 9 points more of the valence edge, in one made the lowest empty state another band's, and moved the d states' centre up by up to 0.4 eV and the anion's p down by up to 0.6 in the five where those were compared, while another choice of orbitals often changes a share by 10 to 60% of itself."}, "notes": ["Our DFT code projects the states on free atoms' orbitals, made orthogonal by Löwdin's method, and our own script averages over energy, so counts and shares are approximate.", "A shell's centre is the mean energy of the middle 80% of its filled states, over all its element's atoms, and its marks are the means around their 10% and 90% points. Its count includes its share of the bonds, so a formally empty shell has one too.", "Energies are from the valence-band top, and states are counted down to −12 eV. A shell may have gaps between its marks, so its centre is a mean and needn't be a level. Weight in a distant band can pull a mark far out, and the centre too.", "The U lowers the filled states of the shell that it acts on and raises the empty ones, so these figures depend on its size.", "The shares of the highest filled and the lowest empty state are means over any states that are degenerate with them. Those within 0.3 eV can differ, since a flatter band nearby can outweigh that state.", "The rest of the states lies in shells that aren't named, such as most elements' outer s, or in no orbital, as between the atoms. Most metals' empty p shells aren't projected on, so their neighbours' counts and shares take in part of that weight.", "These states are calculated without spin–orbit coupling, which would split Se 4p.", "The remaining notes are on the crystal's structure and ground state.", "In our tests on oxides, the gap in r²SCAN with a U missed measured ones by 0.5 eV on average, and was about as often too wide as too narrow.", "r²SCAN+U can choose the wrong magnetic order, or give one to a crystal that really has none."], "caution": "Some of these results are doubtful; see the notes after them.", "values": {"filled_shells": {"Cr 3d": {"electrons_per_atom": 4.0, "centre_eV": -1.91, "lower_mark_eV": -5.6, "upper_mark_eV": -0.1}, "H 1s": {"electrons_per_atom": 0.3, "centre_eV": -7.13, "lower_mark_eV": -11.3, "upper_mark_eV": -3.7}, "Se 4p": {"electrons_per_atom": 2.1, "centre_eV": -5.22, "lower_mark_eV": -7.3, "upper_mark_eV": -1.7}, "O 2p": {"electrons_per_atom": 4.8, "centre_eV": -3.27, "lower_mark_eV": -6.7, "upper_mark_eV": -1.2}}, "shares_within_0.3_eV_of_the_valence_band_top_percent": {"Cr 3d": 53, "O 2p": 39, "Se 4p": 3, "the rest": 4}, "shares_within_0.3_eV_of_the_conduction_band_bottom_percent": {"Cr 3d": 38, "Se 4p": 31, "O 2p": 16, "the rest": 15}, "shares_of_the_highest_filled_state_percent": {"Cr 3d": 55, "O 2p": 39, "Se 4p": 2, "the rest": 4}, "shares_of_the_lowest_empty_state_percent": {"Cr 3d": 41, "Se 4p": 30, "O 2p": 14, "the rest": 15}}, "structure": {"cell": {"a": 7.41, "b": 12.703, "c": 10.429, "beta": 133.66}, "sites": [["Cr", "4e", 0.127, 0.1785, 0.4477], ["H", "4e", 0.4214, 0.1176, 0.0772], ["Se", "4e", 0.0056, 0.6334, 0.4214], ["Se", "4e", 0.2955, 0.0088, 0.7301], ["Se", "4e", 0.3466, 0.6991, 0.9408], ["O", "4e", 0.0896, 0.7055, 0.7237], ["O", "4e", 0.1067, 0.0963, 0.2768], ["O", "4e", 0.154, 0.6034, 0.1094], ["O", "4e", 0.1585, 0.2431, 0.1283], ["O", "4e", 0.3069, 0.6869, 0.5231], ["O", "4e", 0.3602, 0.0689, 0.6223], ["O", "4e", 0.4015, 0.0437, 0.0984], ["O", "4e", 0.4261, 0.2421, 0.0344]], "relaxed_in": "r²SCAN+U (U = 1 eV on Cr)", "starting_structure": "a calculated one from the Materials Project"}, "ground_state": {"method": "r²SCAN+U", "program": "our DFT code", "energy_above_hull_meV_per_atom": 0, "magnetic_order": "antiferromagnetic", "kind_of_order_is_decided_in_this_method": false}, "notes_on_the_results": {"notes": ["What a shell has below the lowest energy that is counted, as in the 2s bands of N, O and F, is left out, so its count can be short. That limit may run through a band here, so the marks and centres of H 1s may depend on it.", "The remaining notes are on the crystal's structure and ground state.", "The magnetic order is undecided, since the lowest states are too close to rank with confidence.", "The gap depends on the order: in r²SCAN+U and on the same k-points, another state, with a net moment of 3.0 μB per formula unit, has a gap that is 0.15 eV narrower."]}, "run_times": {"this_property": ["Our DFT code, r²SCAN+U single point with density of states (52 atoms, 48 k-points, 320-point k-mesh for the density of states, spin-polarised): 14 min on 16 vCPUs (AMD EPYC)."]}}